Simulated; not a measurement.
{"formula": "Zn2Ga3Al6", "space_group": "R-3m", "property": "orbital make-up of the electronic states", "method": {"name": "r²SCAN, with Löwdin's projections of the states", "program": "our DFT code", "known_error": "In our tests on 61 crystals, our DFT code and VASP agreed within 0.05 eV on a centre and 1 point on a share nine times in ten, but another choice of orbitals often changes a share by 10 to 60% of itself, and typically moves a centre by 0.1 eV, or by 0.3 for an early metal's d and 0.7 for a metal's p."}, "notes": ["Our DFT code projects the states on free atoms' orbitals, made orthogonal by Löwdin's method, and our own script averages over energy, so counts and shares are approximate.", "A shell's centre is the mean energy of the middle 80% of its filled states, over all its element's atoms, and its marks are the means around their 10% and 90% points. Its count includes its share of the bonds, so a formally empty shell has one too.", "In our tests against measurement (in arXiv:1505.05245 and arXiv:2007.11150), r²SCAN put the d states of Zn and Cd 1.6 to 3.2 eV too high.", "Energies are from the Fermi level, and states are counted down to −17 eV. A shell may have gaps between its marks, so its centre is a mean and needn't be a level. Weight in a distant band can pull a mark far out, and the centre too.", "Densities of states are of both spins, and are converged to about 5%, except beside narrow peaks and in dips. Those at the Fermi level are averaged over about 0.1 eV, so beside a steep edge they take in its tail.", "The rest of the states lies in shells that aren't named, such as most elements' outer s, or in no orbital, as between the atoms. Most metals' empty p shells aren't projected on, so their neighbours' counts and shares take in part of that weight."], "values": {"filled_shells": {"Zn 3d": {"electrons_per_atom": 9.9, "centre_eV": -7.96, "lower_mark_eV": -8.4, "upper_mark_eV": -7.5}, "Ga 4s": {"electrons_per_atom": 1.2, "centre_eV": -5.6, "lower_mark_eV": -10.8, "upper_mark_eV": -1.0}, "Ga 4p": {"electrons_per_atom": 2.0, "centre_eV": -4.65, "lower_mark_eV": -9.7, "upper_mark_eV": -0.8}, "Al 3p": {"electrons_per_atom": 2.2, "centre_eV": -4.67, "lower_mark_eV": -9.3, "upper_mark_eV": -1.0}}, "states_at_the_fermi_level_per_eV_per_atom": 0.34, "mean_states_per_eV_per_atom_in_ranges_from_the_fermi_level": {"−1.5 to 0 eV": 0.32, "−0.3 to 0 eV": 0.33, "0 to 0.3 eV": 0.36, "0 to 1.5 eV": 0.37}, "shares_at_the_fermi_level_percent": {"Al 3p": 38, "Ga 4p": 17, "Ga 4s": 10, "Zn 3d": 1, "the rest": 35}, "states_at_the_fermi_level_per_eV_per_atom_of_its_element": {"Zn 3d": 0.014, "Ga 4s": 0.12, "Ga 4p": 0.22, "Al 3p": 0.24}}, "structure": {"cell": {"a": 2.854, "c": 74.885}, "sites": [["Zn", "6c", 0, 0, 0.4555], ["Ga", "3a", 0, 0, 0], ["Ga", "6c", 0, 0, 0.2712], ["Al", "6c", 0, 0, 0.0928], ["Al", "6c", 0, 0, 0.1818], ["Al", "6c", 0, 0, 0.3644]], "relaxed_in": "r²SCAN", "starting_structure": "a calculated one from the Alexandria database"}, "ground_state": {"method": "r²SCAN", "program": "our DFT code", "energy_above_hull_meV_per_atom": 66, "magnetic_order": "none"}, "notes_on_the_results": {"notes": ["Within 1.5 eV of the Fermi level the density of states, per eV and atom and averaged over about 0.1 eV, is highest (0.40) at +1.15 eV. Within 1.5 eV of the Fermi level it is lowest (0.29) at −1.30 eV."]}, "run_times": {"this_property": ["Our DFT code, r²SCAN single point with density of states (11 atoms, 14×14×14 k-mesh, 26×26×26 k-mesh for the density of states): 76 s on 16 vCPUs (AMD EPYC)."]}}